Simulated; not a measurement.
{"step": "MoOCl3* → MoOCl2* + Cl*", "covered_by": "NH*, 12 in the cell, or 10.7 a nm²", "face": "Mo(110)", "about": "Part of a network of reactions for the thermal atomic layer deposition of Mo on itself. The slab was cut from the crystal at rev-vdW-DF2's lattice (a = 3.149 Å), and is 6.7 Å thick, with its lowest 50% of atoms held. In rev-vdW-DF2's tests of this slab with Cl, CO and an adatom, a finer k-mesh than the energies' moved an energy of adsorption by up to 0.03 eV (1.5%), a wider cell (where the site was the same) by 0.02 eV (0.8%), and more held layers by 0.02 eV (0.9%), where the percentages are of those energies' mean size. ", "method": "Plane-wave PAW DFT in our DFT code. rev-vdW-DF2 made the structures and vibrations, from starts that learned potentials proposed, and r²SCAN+rVV10, optB88-vdW and RPBE are single points on those structures. optB88-vdW is close kin to rev-vdW-DF2, so their agreement shows little. RPBE has no dispersion, so it binds large fragments too weakly, to the slab and to each other. A star marks what is adsorbed. Energies are electronic, with no zero-point energy unless they say so. PET-MAD ran with D3 dispersion. The slab is Mo64, with its lowest 32 atoms held, in a cell of 1.12 nm² by 25 Å, with a dipole correction. Its k-mesh is 2×2 shifted for structures and 3×3 for energies, which are extrapolated from a Gaussian smearing of 0.2 eV. Each energy had a search for lower electronic states. rev-vdW-DF2's also tested for a magnet, and the other methods have spin only where it found one. In a bond or a structure the slab's atoms are marked (s) and the layer's (l), and z is from the slab's highest atom under the layer alone. Atoms count as bonded within 1.22 times the sum of their covalent radii plus 0.1 Å, and hollows of different stacking aren't told apart. Wavenumbers are with the slab held still, so by the reduced mass the stretch of a bond to one of its atoms is too low, by up to about half where that atom is much the lighter. The layer is held still too, so the stretch of a heavy atom's bond to one of its light atoms can be several times too low. The layer's copies are spectators, and whatever the equation names is added to them. Every structure has that same count, which stay whole on the slab but are arranged anew, and its energy is taken against the layer alone, as its own search arranged it, which needn't be the lowest way. What is added can squeeze the spectators into the rest of a small cell, which can cost more than on a wide face at this coverage. Only a metal atom that is added, bare or in a complex, may bond to spectators, and not if one of its ligands is their like. Any other bond to one counts as another species, and so as another step. Whether such a layer would form, or last at a process's temperature, isn't tested here. Each reactant and product is at its lowest found, in a cell of its own with the whole layer. But MoOCl3* was sought by landing the free molecule, so a lower form may lie behind a barrier. A path may pass through such a form, and the values still count from the given one.", "the_layer_alone_in_rev-vdW-DF2": {"copies_by_their_bonds": {"N to 3 Mo": 8, "N to 4 Mo": 4}}, "search": "The learned potential PET-MAD began 18 scans and 40 guesses with the bonds half made, tried tops in 64 further arrangements of the spectators, and refined the lowest. DFT tried 2 of its lowest paths, and a lower one may exist. Moves between sites, of the spectators too, are taken to be faster than the step.", "known_errors": ["Against 15 barriers of small molecules on Ru, Rh, Ir and NiAl, derived from measurements (three are those of functionals that match molecular beams, one of them RPBE), the mean absolute error was 0.41 eV (46% of the mean size) in rev-vdW-DF2, 0.50 (55%) in r²SCAN+rVV10, 0.35 (39%) in optB88-vdW and 0.16 (18%) in RPBE. On average rev-vdW-DF2 put the 7 from the gas 0.56 eV (77%) too low, the 5 splittings on the surface 0.29 eV (31%) too low and the 3 recombinations 0.28 eV (22%) too high. In rev-vdW-DF2, 29 differences between them of over 0.2 eV (0.87 on average) were 58% off, and 86% had the right sign. So rev-vdW-DF2 missed our pass mark (0.2 eV and 25%, with differences under 50% off and 85% right in sign). RPBE met it. Trends between faces are barely tested. No measured case had a halogen, a precursor or a large ligand, or was on Mo or a silicide.", "In all 26 whole reactions that were checked against tabulated enthalpies (of metal halides, carbonyls and RuO₄), all four methods put the way from the gaseous precursor to the film too far uphill, by a mean 1.6 to 1.9 eV a molecule (47% to 57% of the mean size). Their spread doesn't show this error, and how it's shared among the steps is unknown.", "That check is of clean faces. Among spectators only two values were checked, water's binding among O on Ru and CO's barrier to burning among O on Rh (with 0.44 of a layer, against the measured 0.5), and the mean absolute error was 0.18 eV (20% of the mean size) in rev-vdW-DF2, 0.33 (37%) in r²SCAN+rVV10, 0.18 (21%) in optB88-vdW and 0.27 (30%) in RPBE. These are too few for a pass.", "A lower arrangement may exist. A fragment that is no step's reactant has seldom had such a start.", "Of 161 random states and tops on covered faces, a search twice as long from another seed found one lower by over 0.1 eV for 29 (18%), by 1.12 eV at most, and only a higher one for 25. It found one for 1 of the 2 that had none.", "In 14 random cases with no spin in the narrower cells, VASP's r²SCAN+rVV10 gave the saddles' heights over their two ends within 0.008 eV of this program's on average (1.0% of their mean size), and 0.04 eV at worst."], "outcome": "The top is a saddle that was converged on DFT's forces, with a negative curvature along its mode. DFT relaxations from its two sides gave the structures before and after it. Those could stop at 0.05 eV/Å, so either may be a shelf and no true minimum.", "top_above_the_reactants_eV": {"covered": {"rev-vdW-DF2": 0.32, "r²SCAN+rVV10": 0.37, "optB88-vdW": 0.35, "RPBE": 0.27, "range": "0.10 eV, 31% of their mean size (0.05 eV without RPBE)"}, "clean": {"rev-vdW-DF2": 0.2, "r²SCAN+rVV10": 0.24, "optB88-vdW": 0.18, "RPBE": 0.17}}, "top_above_the_free_molecule_eV": {"covered": {"rev-vdW-DF2": -2.55, "r²SCAN+rVV10": -2.8, "optB88-vdW": -2.48, "RPBE": -0.19, "range": "2.61 eV, 130% of their mean size (0.32 eV without RPBE)", "signs": "agree"}, "clean": {"rev-vdW-DF2": -5.16, "r²SCAN+rVV10": -5.58, "optB88-vdW": -5.1, "RPBE": -3.01}}, "rise_of_the_top_from_the_clean_face_eV": {"rev-vdW-DF2": 2.61, "r²SCAN+rVV10": 2.78, "optB88-vdW": 2.62, "RPBE": 2.82, "range": "0.21 eV, 8% of their mean size (0.17 eV without RPBE)", "signs": "agree"}, "entrance": "PET-MAD pressed the molecule through the layer onto the slab and lifted it off in several ways, and DFT relaxed only the highest point of the lowest one or two, with the height of its centre held and springs that keep its bonds from stretching far, which can raise it. A point whose layer then moved by over 0.8 Å is passed over, so the easiest way in may be lower. It lay 4.4 Å from the slab, and at -1.10 eV against the free molecule in rev-vdW-DF2. So no clear barrier over the gas was seen, but the potential may hide one further in.", "rates": {"about": "By transition-state theory, at kT/h over the highest in free energy of the top and the two sides, with no tunnelling, diffusion or count of equivalent paths. Where two fragments meet, a constant is per site, and is to be multiplied by both coverages. The adsorbate's atoms vibrate harmonically on a rigid slab, with imaginary modes and those under 50 cm⁻¹ raised to that, which understates the entropy of what is loosely bound. They leave out the layer's own vibrations and the entropy of its arrangements. The products apart have no energy here, so no rise to them is counted.", "°C": [200, 300, 400], "forward": {"rev-vdW-DF2_zero_point_change_to_the_top_eV": -0.01, "rev-vdW-DF2_prefactor_over_the_top_at_300_°C_per_s": "2.0e+12", "log10_rate_constant_per_s": {"rev-vdW-DF2": [9.0, 9.6, 10.0], "r²SCAN+rVV10": [8.4, 9.1, 9.6], "optB88-vdW": [8.6, 9.3, 9.7], "RPBE": [9.5, 10.0, 10.4], "range": [1.1, 0.9, 0.8], "range_without_RPBE": [0.6, 0.5, 0.4]}}, "from_the_gas": {"about": "Of an ideal gas that is trapped at every collision, and then either leaves or takes this step, on 15 sites a nm². It assumes a free way to where the path begins, which may be a ready hole in the layer, so the real chance may be orders of magnitude lower.", "collisions_per_site_and_s_at_10_Pa": [5500.0, 5000.0, 4600.0], "log10_chance_per_collision_if_the_way_in_is_free": {"rev-vdW-DF2": [0.0, 0.0, 0.0], "r²SCAN+rVV10": [0.0, 0.0, 0.0], "optB88-vdW": [0.0, 0.0, 0.0], "RPBE": [-6.0, -6.2, -6.2], "range": [6.0, 6.2, 6.2], "range_without_RPBE": [0.0, 0.0, 0.0]}}}, "in_rev-vdW-DF2": {"apart": {"MoOCl3*": "Mo to 3 Mo; Cl to 3 Mo; O to 3 Mo"}, "along_the_path": {"before": {"eV_against_the_top_on_the_structures_mesh": -0.24, "parting_Mo1–Cl3_Å": 2.59, "bonded": "Mo to 3 Mo; Cl to 3 Mo; O to 3 Mo"}, "top": {"eV_against_the_top_on_the_structures_mesh": 0.0, "parting_Mo1–Cl3_Å": 3.5, "bonded": "Mo to 4 Mo; Cl to 3 Mo; O to 3 Mo"}, "after": {"eV_against_the_top_on_the_structures_mesh": -0.12, "parting_Mo1–Cl3_Å": 3.75, "bonded": "Mo to 4 Mo; Cl to 3 Mo; O to 3 Mo"}}, "at_the_top": {"bonds_to_the_slab_Å": {"Mo1–Mo(s)": [2.54, 2.67, 2.88, 3.32], "Cl3–Mo(s)": [2.51, 2.53, 2.53], "O5–Mo(s)": [2.06, 2.11, 2.19]}, "own_bonds_Å": {"Mo1–Cl2": 2.37, "Mo1–Cl4": 2.41, "Mo1–O5": 2.0}, "bader_charge_e": -1.78, "bader_charges_e": {"Mo1": 1.02, "Cl2": -0.59, "Cl3": -0.53, "Cl4": -0.61, "O5": -1.07}, "work_function_eV": {"the_layer_alone": 2.9, "with_it": 4.35}, "wavenumbers_cm-1": "33i 33 76 116 141 146 162 199 221 231 271 297 430 443 542", "to_the_nearest_spectators_Å": ["Cl2–H(l) 2.31", "Cl4–H(l) 2.36", "Cl3–N(l) 2.90"], "structure_Å": "Mo1 0.00 0.00 2.03; Cl2 -1.28 -1.29 3.55; Cl3 -2.92 1.93 1.91; Cl4 1.74 0.23 3.69; O5 -0.21 1.85 1.29; Mo(s) -0.47 -1.49 0.03; Mo(s) -1.64 1.09 -0.08; Mo(s) 2.29 -1.47 0.13; Mo(s) 1.08 1.11 -0.14; Mo(s) -4.35 1.04 0.02; Mo(s) -2.83 3.64 0.05; Mo(s) -0.12 3.63 0.01; H(l) -1.75 -2.91 1.98; H(l) 3.56 -0.31 2.29; N(l) -5.74 1.94 1.23"}}, "doubts": ["Some of these results are doubtful; see the notes after them."], "notes_on_the_results": {"doubts": ["On PET-MAD 6 of 56 starts of MoOCl3* broke up, so it may split where it reaches the slab, as most of those starts put it in a ready hole in the layer. Its state is only the lowest that stayed whole.", "In rev-vdW-DF2 1 of 5 starts of MoOCl3* on the clean face didn't stay as they were. The lowest of those became MoOCl2* + Cl*, 0.23 eV below the given state, which may be short-lived.", "On PET-MAD 60 of 64 starts of MoOCl3* on the clean face broke up, so it may split as it lands. Its state is only the lowest that stayed whole."]}, "run_times": ["a search for a fragment's layers with the learned potential PET-MAD (100 atoms): 1,037 s on 16 vCPUs (AMD EPYC).", "anneals by molecular dynamics, and relaxations with a learned potential, and not DFT (88 atoms): 86 s on one shared H100.", "relaxations with a learned potential, and not DFT (88 atoms): 1 s on one shared H100.", "rev-vdW-DF2 relaxation of a slab in our DFT code, 5 runs (88 atoms): 40 to 84 s each on 16 vCPUs (AMD EPYC, Intel Xeon).", "rev-vdW-DF2 single point on a slab in our DFT code, with a search for lower electronic states, 4 runs (88 to 93 atoms): 22 to 341 s each on 16 vCPUs (AMD EPYC).", "a search for a fragment's poses with the learned potential PET-MAD (69 atoms): 358 s on 16 vCPUs (AMD EPYC).", "a search for a step's saddles with the learned potential PET-MAD, 2 runs (69 to 93 atoms): 484 to 2,126 s each on 16 vCPUs (AMD EPYC, Intel Xeon).", "a search for a fragment's poses among spectators with the learned potential PET-MAD (93 atoms): 1,063 s on 16 vCPUs (Intel Xeon).", "rev-vdW-DF2 search for a saddle and its ends in our DFT code, with the learned potential PET-MAD choosing the steps (93 atoms): 2,087 s on 16 vCPUs (AMD EPYC).", "r²SCAN+rVV10 single point on a slab in our DFT code, with a search for lower electronic states, 2 runs (88 to 93 atoms): 134 to 162 s each on 16 vCPUs (AMD EPYC).", "optB88-vdW single point on a slab in our DFT code, with a search for lower electronic states, 2 runs (88 to 93 atoms): 40 to 54 s each on 16 vCPUs (AMD EPYC).", "RPBE single point on a slab in our DFT code, with a search for lower electronic states, 2 runs (88 to 93 atoms): 44 to 53 s each on 16 vCPUs (AMD EPYC).", "rev-vdW-DF2 force constants of an adsorbate by finite differences in our DFT code (93 atoms): 376 s on 16 vCPUs (AMD EPYC)."]}